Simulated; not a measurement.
{"formula": "Ba2YSbO6", "space_group": "Fm-3m", "property": "point defect", "of": {"defect": "K on Ba's site"}, "method": {"name": "DD-RSH-CAM supercell at one k-point, with the atoms held where r²SCAN left them after a search in PBEsol (or, for a state with two separate holes, where PBEsol+U then moved them), and corrected for its size", "program": "VASP 6.6.1, with our DFT code for the band gap and the permittivities, and pydefect 0.10.1 for the correction", "known_error": "Four deep acceptors' levels were 0.4 to 1.2 eV deeper than measured. No level for a second hole on a separate O was checked against measurement."}, "notes": ["Charges from +1 to −1 were calculated, in a supercell of 60 atoms whose images lie 10.3 Å apart. There, at one mean-value k-point, away from Γ, VASP relaxed seven defect structures with PBEsol, and then, with r²SCAN, the best at each charge that the defect held. A relaxation stops, often at its first step in the second functional, once it is predicted to gain under 4 meV more in the first or 8 meV in the second, and that gain is counted. One that runs out of steps may have up to 50 meV left. The size correction (after Kumagai and Oba) uses a static permittivity of 22.", "VASP then ran DD-RSH-CAM on three of the defect's structures and on the perfect cell, with the atoms held. Those are the states that were stable in r²SCAN or might become so, and the hybrid hasn't tested any other charge. The valence-band top is the perfect cell's highest level, moved by r²SCAN's step from its k-point to the true top, and the gap of 7.2 eV is DD-RSH-CAM's by our DFT code. These values leave out spin–orbit coupling, which hardly changes the ground state's gap. DD-RSH-CAM's share of exact exchange falls from 100% at short range to 25% at long range, which is the inverse of the crystal's electronic permittivity, and is half way between at 0.3 Å.", "The remaining notes are on the crystal's structure and ground state.", "The gap in r²SCAN is typically 20 to 30% too narrow, by our tests."], "caution": "Some of these results are doubtful; see the notes after them.", "structure": {"cell": {"a": 8.434}, "sites": [["Ba", "8c", 0.25, 0.25, 0.25], ["Y", "4a", 0, 0, 0], ["Sb", "4b", 0.5, 0.5, 0.5], ["O", "24e", 0.2639, 0, 0]], "relaxed_in": "r²SCAN", "starting_structure": "a calculated one from the Materials Project"}, "values": {"host_band_gap_eV": 7.15, "stable_charges": [1, 0, -1], "further_charges_may_be_stable": true, "transition_levels": [{"charges": "+1/0", "above_valence_band_eV": 1.31, "below_conduction_band_eV": 5.84}, {"charges": "0/-1", "above_valence_band_eV": 1.37, "below_conduction_band_eV": 5.78}]}, "ground_state": {"method": "r²SCAN", "program": "our DFT code", "energy_above_hull_meV_per_atom": 0, "magnetic_order": "none"}, "notes_on_the_results": {"notes": ["At a charge of +1, DD-RSH-CAM was also run on a state with two holes on separate O atoms and parallel spins, which PBEsol and r²SCAN seldom keep. For its structure, VASP relaxed the state at a charge of 0 in PBEsol with a Hubbard U of 7 eV on O's 2p shell. It then started a second hole on each of two likely O atoms nearby, in turn, and kept the lowest result. The atoms' moves as that hole settled were added to the structure that the hybrid has at 0, and the atoms were held there. No energy here includes the U. With its holes 5.1 Å apart, and 2.9 and 3.0 Å from the defect, it lies 0.33 eV below the search's own state at a charge of +1, and so is the one that counts. The search's state has no spin, and holds both holes in an O–O bond of 1.55 Å, a peroxide. The search may have missed a peroxide on another pair of O atoms that is lower than either state. That would put the second hole's level further above the valence-band top, and could leave the charge between the two levels unstable. The separate holes were calculated on no other pair of O atoms, nor with opposed spins, so a state with two holes may lie lower than any here. Nor was a third hole started on a further O, which might add a level.", "As the Fermi level rises through the gap, the defect's charge goes from +1 to 0, then −1. (+1/0) lies 1.31 eV above the valence-band top and 5.84 eV below the conduction-band bottom. (0/−1) lies 1.37 eV above the valence-band top and 5.78 eV below the conduction-band bottom.", "Counting from the valence-band top, the study from r²SCAN's energies, in HSE06's gap of 5.7 eV, has (0/−1) at 0.61 eV. That puts (0/−1) 5.12 eV below HSE06's conduction-band bottom. That study's energy at a charge of 0 isn't plain r²SCAN's, whose self-interaction tends to spread a carrier. The trapped hole's energy is taken from its orbital, as calculated in the same structure without that carrier. That study's figures are by VASP.", "At a charge of −1, it has 12 O at 3.03 to 3.06 Å, 4 Y at 3.61 Å and 4 Sb at 3.66 Å, where Ba had 12 O at 2.98 Å, 4 Y at 3.65 Å and 4 Sb at 3.65 Å. At a charge of 0, with one unpaired electron and 75% of the atoms' spin on one O, it has 12 O at 2.98 to 3.10 Å, 3 Y at 3.55 to 3.61 Å and 1 Sb at 3.62 Å, where Ba had 12 O at 2.98 Å, 3 Y at 3.65 Å and 1 Sb at 3.65 Å. At a charge of +1, with two unpaired electrons and 79% of the atoms' spin on two O, it has 12 O at 2.95 to 3.15 Å, 1 Y at 3.54 Å and 1 Sb at 3.59 Å, where Ba had 12 O at 2.98 Å, 1 Y at 3.65 Å and 1 Sb at 3.65 Å.", "At a charge of +1, DD-RSH-CAM leaves a force of 1.7 eV/Å, net of any in the perfect cell, on an atom, so that state might gain up to some tenths of an eV by relaxing. With self-interaction taken out, the study in r²SCAN traps a hole 0.61 eV from the valence-band top, at a charge of 0. Methods can differ by half an eV or more on such a carrier, even on one structure.", "Except in the state with two separate holes, each charge's spin was chosen in PBEsol, at a k-point that splits degenerate levels, so a higher one may be the true one. Only the nearest neighbours are listed, so longer bonds may be left out.", "The charge 0 is stable by only 0.03 eV, which is within this method's error, so it may not be stable at all. In the study in r²SCAN, the defect traps its first hole 0.24 eV more deeply than the perfect crystal does, and in the hybrid it binds its second 0.06 eV less deeply than its first. So the last hole at a charge of +1 may be bound hardly more deeply, if at all, than one that traps itself in the perfect crystal: it may belong or pass to the host, and that charge may not be stable. In our tests on nine oxides of Zn, Cd or main-group metals, DD-RSH-CAM's gap was always wider than the measured one, by 0.7 eV on average. So this gap may be too wide, and levels may lie nearer one edge or both than is given."]}, "run_times": {"this_property": ["Our DFT code, r²SCAN DFPT permittivity and Born charges with their ground state (10 atoms, 4×4×4 k-mesh, further k-points of its own for the field's response): 9 s on 4 vCPUs (AMD EPYC 9R45).", "Our DFT code, RPA@r²SCAN dielectric matrix at one q-point with its ground state (10 atoms, 4 k-points, 1,346 empty bands, 150 eV screening cutoff): 13 s on 16 vCPUs (AMD EPYC).", "Our DFT code, DD-RSH-CAM single point (10 atoms, 4×4×4 k-mesh): 26 s on 16 vCPUs (AMD EPYC).", "Our DFT code, DD-RSH-CAM's screened stand-in single point with band energies (10 atoms, 4×4×4 k-mesh, bands at 1 k-point): 24 s on 16 vCPUs (AMD EPYC).", "Our DFT code, HSE06 single point with band energies (10 atoms, 4×4×4 k-mesh, bands at 1 k-point): 16 s on 16 vCPUs (AMD EPYC).", "Our DFT code, r²SCAN single point with band energies (10 atoms, 5×5×5 k-mesh, bands at 4 k-points): 8 s on 4 vCPUs (Intel Xeon).", "Our DFT code, r²SCAN DFPT Γ-point phonons, permittivity and Born charges with their ground state (10 atoms, 4×4×4 k-mesh, further k-points of its own for the field's response): 40 s on 4 vCPUs (AMD EPYC).", "pydefect, finite-size charge corrections, 16 runs: 2 to 3 s each on 4 vCPUs, summing to 37 s.", "Its runs, timed or not, include those on the perfect crystal, and the semilocal search for the defect's structures."]}}